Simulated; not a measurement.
{"formula": "CrCmS3", "space_group": "Pnma", "property": "relaxed structure and formation energy", "method": {"name": "r²SCAN", "program": "dft", "known_error": "On compounds of Pa to Cm in our tests, with or without rVV10, it missed over 50 measured formation enthalpies by 0.07 to 0.08 eV per atom and 147 volumes by 2.2% on average."}, "notes": ["DFT took every step of the relaxation. No distortion of lower symmetry was looked for, except any that an order of spins or orbitals brings, so the crystal may be unstable against one.", "The values with spin–orbit coupling rest on a further run, with no atom moved and the spins started along c. All the others leave it out. With Pa to Cm we haven't tested the coupling's effect on the formation energy against measurement, and it can differ much between functionals and between programs.", "The hull is built from a list of measured and predicted phases of these elements, in the same method. Most of those were relaxed by a learned potential and then loosely by DFT, which in a few left the potential's cell as it was.", "In our tests the cohesive energies of 22 transition metals missed by 0.4 eV per atom on average, and a compound carries its elements' errors in proportion.", "In our tests the cohesive energies of Th to Cm missed by up to 1 eV per atom.", "The density takes Cm's mass number as 247.", "A label such as S1 counts that element's sites, in the structure's order.", "Our list of phases has no other structure of this formula, so none was compared.", "Nearly all the compounds of Cm from which the hull is built are copies of like elements' compounds, so a missing competing phase is likelier than usual.", "Curium has no stable isotope, so this crystal is radioactive.", "r²SCAN can choose the wrong magnetic order, or give one to a crystal that really has none."], "caution": "Some of these results are doubtful; see the notes after them.", "values": {"formation_energy_eV_per_atom": -1.66, "energy_above_hull_meV_per_atom": 0, "cohesive_energy_eV_per_atom": 4.89, "band_gap_eV": 0.79, "gap_is_direct": true, "least_direct_gap_eV": 0.79, "density_g_per_cm3": 7.01, "volume_Å3_per_atom": 18.73, "magnetic_order": "antiferromagnetic", "kind_of_order_is_decided_in_this_method": true, "net_moment_μB_per_formula_unit": 0.0, "formation_energy_with_spin_orbit_eV_per_atom": -1.645, "band_gap_with_spin_orbit_eV": 0.77, "dimensions_of_bonding": 3, "is_polar": false, "nearest_neighbours_Å": {"Cr–S": 2.37, "Cm–S": 2.9}, "neighbours": {"Cr": "6 S at 2.37 to 2.46 Å [CrS₆ octahedron, angles 80 to 101°]", "Cm": "9 S at 2.90 to 3.11 Å", "S1": "3 Cr (1 at 2.37 and 2 at 2.42 Å) and 2 Cm at 2.95 and 3.11 Å", "S2": "2 Cr at 2.46 Å (99° apart) and 3 Cm (2 at 2.90 and 1 at 3.02 Å)", "S3": "1 Cr at 2.38 Å and 4 Cm at 2.93 Å"}, "shortest_distances_of_other_pairs_Å": {"Cr–Cr": 3.32, "Cr–Cm": 3.49, "Cm–Cm": 3.74}, "lowest_mixture_of_other_formulas": [{"formula": "CrCm3S6", "space_group": "Pnnm", "share_of_atoms": 0.667, "formation_energy_eV_per_atom": -1.966, "structure_is_by_analogy": true}, {"formula": "Cr2S3", "space_group": "R-3", "share_of_atoms": 0.333, "formation_energy_eV_per_atom": -1.044, "structure_is_from": "the Materials Project"}], "energy_above_that_mixture_meV_per_atom": -1}, "structure": {"cell": {"a": 7.694, "b": 3.743, "c": 13.008}, "sites": [["Cr", "4c", 0.1555, 0.25, 0.0514], ["Cm", "4c", 0.408, 0.25, 0.8285], ["S", "4c", 0.0164, 0.25, 0.889], ["S", "4c", 0.1614, 0.25, 0.494], ["S", "4c", 0.3074, 0.25, 0.2106]], "relaxed_in": "r²SCAN", "before_relaxation": {"source": "a guess, made by putting other elements into another crystal's structure, with its cell estimated from like compounds, by learned potentials and a fit to DFT's volumes", "space_group": "Pnma", "cell": {"a": 7.8, "b": 3.738, "c": 12.919}, "sites": [["Cr", "4c", 0.1626, 0.25, 0.0508], ["Cm", "4c", 0.4142, 0.25, 0.8271], ["S", "4c", 0.0098, 0.25, 0.8922], ["S", "4c", 0.1585, 0.25, 0.4916], ["S", "4c", 0.3061, 0.25, 0.213]]}}, "notes_on_the_results": {"notes": ["Through its 6 S, Cr shares a face with 1 Cm, edges with 4 Cr and 4 Cm, and corners with 5 Cm. Through its 9 S, Cm shares faces with 1 Cr and 4 Cm, edges with 4 Cr and 2 Cm, and corners with 5 Cr and 4 Cm.", "The formation energy is relative to antiferromagnetic bcc Cr, antiferromagnetic distorted double hcp Cm and orthorhombic S₈.", "The relaxed crystal is itself among the listed phases, one built by analogy with a form of SmCrS₃.", "The band gap is direct, at Γ.", "Without a U, the gap in r²SCAN of a compound with moments on an open d shell can be several times too narrow."]}, "run_times": {"relaxation_and_ground_state": ["r²SCAN single point, 2 runs (20 atoms, spin-polarised): 2.1 min (24 k-points) and 2.2 min (56 k-points, light settings) on 4 vCPUs (Intel Xeon).", "r²SCAN single point, 59 runs (spin-polarised): from 14 s (20 atoms, 60 k-points, light settings) to 92 s (40 atoms, 28 k-points, light settings) on 16 vCPUs, summing to 46 min.", "r²SCAN relaxation, 3 runs (20 atoms, 60 k-points, spin-polarised): from 64 s (7 steps) to 7.5 min (10 steps) on 16 vCPUs, summing to 10 min.", "r²SCAN single point with band energies, 3 runs (20 atoms, spin-polarised): from 23 s (36 k-points, bands at 12 k-points) to 1.8 min (120 k-points, bands at 4 k-points) on 16 vCPUs, summing to 3.3 min.", "r²SCAN+SOC single point with band energies (20 atoms, 36 k-points, bands at 12 k-points): 2.3 min on 16 vCPUs (AMD EPYC).", "Together these used 17 vCPU-hours."]}}